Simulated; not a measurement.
{"formula": "LiGaV4O8", "space_group": "I-4", "property": "orbital make-up of the electronic states", "method": {"name": "r²SCAN+U (U = 1 eV on V), with Löwdin's projections of the states", "program": "our DFT code", "known_error": "In our tests on eleven compounds of Cr to Ni, VASP's U, which acts on other orbitals than our DFT code's, gave the d states 1 to 9 points more of the valence edge, in one made the lowest empty state another band's, and moved the d states' centre up by up to 0.4 eV and the anion's p down by up to 0.6 in the five where those were compared, while another choice of orbitals often changes a share by 10 to 60% of itself."}, "notes": ["Our DFT code projects the states on free atoms' orbitals, made orthogonal by Löwdin's method, and our own script averages over energy, so counts and shares are approximate.", "A shell's centre is the mean energy of the middle 80% of its filled states, over all its element's atoms, and its marks are the means around their 10% and 90% points. Its count includes its share of the bonds, so a formally empty shell has one too.", "What a shell has below the lowest energy that is counted, as in the 2s bands of N, O and F, is left out, so its count can be short.", "Energies are from the valence-band top, and states are counted down to −12 eV, or −17 for Ga 4s. A shell may have gaps between its marks, so its centre is a mean and needn't be a level. Weight in a distant band can pull a mark far out, and the centre too.", "The U lowers the filled states of the shell that it acts on and raises the empty ones, so these figures depend on its size.", "The shares of the highest filled and the lowest empty state are means over any states that are degenerate with them. Those within 0.3 eV can differ, since a flatter band nearby can outweigh that state.", "The rest of the states lies in shells that aren't named, such as most elements' outer s, or in no orbital, as between the atoms. Most metals' empty p shells aren't projected on, so their neighbours' counts and shares take in part of that weight.", "The remaining notes are on the crystal's structure and ground state.", "In our tests on oxides, the gap in r²SCAN with a U missed measured ones by 0.5 eV on average, and was about as often too wide as too narrow.", "r²SCAN+U can choose the wrong magnetic order, or give one to a crystal that really has none.", "With a U, an order of the d orbitals can distort a crystal far more than it really does."], "caution": "The crystal's structure or ground state is in some doubt; see the notes after the results.", "values": {"filled_shells": {"Ga 4s": {"electrons_per_atom": 0.5, "centre_eV": -7.86, "lower_mark_eV": -8.5, "upper_mark_eV": -3.8}, "Ga 4p": {"electrons_per_atom": 0.7, "centre_eV": -6.07, "lower_mark_eV": -6.9, "upper_mark_eV": -3.9}, "V 3d": {"electrons_per_atom": 3.1, "centre_eV": -2.44, "lower_mark_eV": -5.9, "upper_mark_eV": -0.2}, "O 2p": {"electrons_per_atom": 5.0, "centre_eV": -4.53, "lower_mark_eV": -6.4, "upper_mark_eV": -2.8}}, "shares_within_0.3_eV_of_the_valence_band_top_percent": {"V 3d": 78, "O 2p": 20, "the rest": 2}, "shares_within_0.3_eV_of_the_conduction_band_bottom_percent": {"V 3d": 87, "O 2p": 11, "the rest": 1}, "shares_of_the_highest_filled_state_percent": {"V 3d": 75, "O 2p": 24, "the rest": 1}, "shares_of_the_lowest_empty_state_percent": {"V 3d": 88, "O 2p": 10, "Ga 4p": 1, "the rest": 2}}, "structure": {"cell": {"a": 5.921, "c": 8.261}, "sites": [["Li", "2a", 0, 0, 0], ["Ga", "2c", 0, 0.5, 0.25], ["V", "8g", 0.0002, 0.2564, 0.6296], ["O", "8g", 0.0054, 0.2408, 0.3806], ["O", "8g", 0.009, 0.7306, 0.8646]], "relaxed_in": "r²SCAN+U (U = 1 eV on V)", "starting_structure": "a guess, made by putting other elements into another crystal's structure, and relaxing or resizing it with learned potentials"}, "ground_state": {"method": "r²SCAN+U", "program": "our DFT code", "energy_above_hull_meV_per_atom": 3, "magnetic_order": "antiferromagnetic"}, "notes_on_the_results": {"notes": ["The remaining notes are on the crystal's structure and ground state.", "The crystal's relaxation began in space group F-43m with 14 atoms in the primitive cell, and didn't keep that symmetry.", "The electrons with a U may settle in several states, and this is the lowest that a search found in this cell."]}, "run_times": {"this_property": ["Our DFT code, r²SCAN+U single point with density of states (28 atoms, 75 k-points, 700-point k-mesh for the density of states, spin-polarised): 5.6 min on 16 vCPUs (Intel Xeon)."]}}